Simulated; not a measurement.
{"series": "Co adatoms on Rh(111), with a quarter monolayer of an adsorbate", "what_changes": "the adsorbate", "about": "These values are gathered from the members' own records, and the series may have further members that aren't given here. A pair of members is compared in the methods that have both. The methods disagree on it if two put it in opposite orders, each by more than any stated margin, and it's otherwise too close to tell if one is within that margin. Signs are counted likewise. A percentage is null where the mean size is within the margin. Agreement between methods doesn't show that they're right.", "quantities": [{"quantity": "barrier for hopping, in the easiest direction, in eV", "methods_and_checks": [{"for": ["none"], "about": "Plane-wave PAW in the DFT code. Sites and paths were searched on a learned potential that was corrected to each member's first method, and were converged in every semilocal one, while any hybrid's values are single points. A barrier for hopping is the highest saddle on the lowest route that was found from the adatom's lowest site to a copy of it, less that site's energy. On flat faces, mostly of metals, r²SCAN+rVV10's barriers have a median error of 26% against 87 measurements, which misses our mark of 20%."}, {"for": ["C", "N", "O", "S", "Cl"], "about": "Plane-wave PAW in the DFT code. Sites and paths were searched on a learned potential that was corrected to each member's first method, and were converged in every semilocal one, while any hybrid's values are single points. A barrier for hopping is the highest saddle on the lowest route that was found from the adatom's lowest site to a copy of it, less that site's energy. On flat faces, mostly of metals, r²SCAN+rVV10's barriers have a median error of 26% against 87 measurements, which misses our mark of 20%. No strained, capped, alloyed or partly covered metal was among them."}], "members": [{"member": "none", "note": "Its own record lists a doubt.", "PBEsol": 0.208, "r²SCAN+rVV10": 0.128, "RPBE": 0.159}, {"member": "C", "note": "Its own record lists a doubt. In PBEsol, r²SCAN+rVV10 and RPBE its slab has a lower, reconstructed top layer, from which any adsorption energy counts.", "PBEsol": 1.811, "r²SCAN+rVV10": 1.184, "RPBE": 1.455}, {"member": "N", "note": "Its own record lists a doubt. In PBEsol, r²SCAN+rVV10 and RPBE its slab has a lower, reconstructed top layer, from which any adsorption energy counts.", "PBEsol": 1.079, "r²SCAN+rVV10": 0.909, "RPBE": 0.878}, {"member": "O", "note": "Its own record lists a doubt, and the adatom is only metastable on the surface.", "PBEsol": 0.652, "RPBE": 0.601}, {"member": "S", "note": "Its own record lists a doubt. In PBEsol, r²SCAN+rVV10 and RPBE its slab has a lower, reconstructed top layer, from which any adsorption energy counts.", "PBEsol": 0.431, "r²SCAN+rVV10": 0.51, "RPBE": 0.475}, {"member": "Cl", "note": "Its own record lists a doubt.", "PBEsol": 0.358, "r²SCAN+rVV10": 0.342, "RPBE": 0.459}], "agreement": {"margin": 0.02, "all methods": {"on_each_member's_sign": {"agree": 6, "disagree": 0}, "on_each_pair's_order": {"agree": 14, "disagree": 0, "too_close_to_tell": 1}}, "RPBE against PBEsol": {"on_each_member's_sign": {"agree": 6, "disagree": 0}, "on_each_pair's_order": {"agree": 14, "disagree": 0, "too_close_to_tell": 1}, "mean_difference": -0.0853, "mean_absolute_difference_as_percent_of_the_mean_size": 17.7, "mean_absolute_difference_in_changes_between_members_as_percent_of_their_mean_size": 29.1}, "r²SCAN+rVV10 against PBEsol": {"on_each_member's_sign": {"agree": 5, "disagree": 0}, "on_each_pair's_order": {"agree": 10, "disagree": 0}, "mean_difference": -0.163, "mean_absolute_difference_as_percent_of_the_mean_size": 25.0, "mean_absolute_difference_in_changes_between_members_as_percent_of_their_mean_size": 39.9}}}, {"quantity": "adsorption energy, in eV", "methods_and_checks": ["Plane-wave PAW in the DFT code. Sites and paths were searched on a learned potential that was corrected to each member's first method, and were converged in every semilocal one, while any hybrid's values are single points. An adsorption energy is from the clean slab and the free atom, and is negative where the atom binds. Against 26 measured adsorption energies of metal atoms, nearly all on metals, r²SCAN+rVV10's median error is 26% (0.53 eV; always guessing the measured median gives 15%), and it binds too strongly in 21. That misses our mark of 10%."], "members": [{"member": "none", "note": "Its own record lists a doubt.", "PBEsol": -4.402, "r²SCAN+rVV10": -3.816, "RPBE": -3.19}, {"member": "C", "note": "Its own record lists a doubt. In PBEsol, r²SCAN+rVV10 and RPBE its slab has a lower, reconstructed top layer, from which any adsorption energy counts.", "PBEsol": -5.716, "r²SCAN+rVV10": -4.706, "RPBE": -4.24}, {"member": "N", "note": "Its own record lists a doubt. In PBEsol, r²SCAN+rVV10 and RPBE its slab has a lower, reconstructed top layer, from which any adsorption energy counts.", "PBEsol": -5.118, "r²SCAN+rVV10": -4.2, "RPBE": -3.678}, {"member": "O", "note": "Its own record lists a doubt, and the adatom is only metastable on the surface.", "PBEsol": -4.683, "r²SCAN+rVV10": -4.049, "RPBE": -3.473}, {"member": "S", "note": "Its own record lists a doubt. In PBEsol, r²SCAN+rVV10 and RPBE its slab has a lower, reconstructed top layer, from which any adsorption energy counts.", "PBEsol": -4.556, "r²SCAN+rVV10": -3.917, "RPBE": -3.247}, {"member": "Cl", "note": "Its own record lists a doubt.", "PBEsol": -4.556, "r²SCAN+rVV10": -4.054, "RPBE": -3.582}, {"member": "I", "note": "Its own record lists a doubt, and the adatom is only metastable on the surface.", "PBEsol": -4.426, "r²SCAN+rVV10": -3.764, "RPBE": -3.06}], "agreement": {"margin": 0.02, "all methods": {"on_each_member's_sign": {"agree": 7, "disagree": 0}, "on_each_pair's_order": {"agree": 18, "disagree": 2, "too_close_to_tell": 1}}, "r²SCAN+rVV10 against PBEsol": {"on_each_member's_sign": {"agree": 7, "disagree": 0}, "on_each_pair's_order": {"agree": 18, "disagree": 1, "too_close_to_tell": 2}, "mean_difference": 0.707, "mean_absolute_difference_as_percent_of_the_mean_size": 14.8, "mean_absolute_difference_in_changes_between_members_as_percent_of_their_mean_size": 40.6}, "RPBE against PBEsol": {"on_each_member's_sign": {"agree": 7, "disagree": 0}, "on_each_pair's_order": {"agree": 18, "disagree": 2, "too_close_to_tell": 1}, "mean_difference": 1.28, "mean_absolute_difference_as_percent_of_the_mean_size": 26.9, "mean_absolute_difference_in_changes_between_members_as_percent_of_their_mean_size": 38.9}}}]}